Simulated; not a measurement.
{"formula": "Ti8Al4CN3", "space_group": "P-3m1", "property": "electric field gradients and quadrupole couplings", "method": {"name": "r²SCAN", "program": "dft", "known_error": "In our tests on 74 crystals, 83 quadrupole couplings of various elements lay typically 10% from the measured ones, and within 25% four times in five, though small ones can be far off."}, "notes": ["The gradients are for atoms at rest. Vzz is the tensor's principal value of largest size. A coupling is the size of eQVzz/h, for the isotope's tabulated quadrupole moment Q (Stone, IAEA, INDC(NDS)-0833, 2021). A site's number counts its element's sites in the structure's order."], "values": {"sites": {"Ti1": {"Vzz_1e21_V_per_m2": 2.81, "asymmetry": 0.0, "isotope": "49Ti", "quadrupole_coupling_size_MHz": 16.8, "highest_NQR_line_MHz": 3.6}, "Ti2": {"Vzz_1e21_V_per_m2": 0.91, "asymmetry": 0.0, "isotope": "49Ti", "quadrupole_coupling_size_MHz": 5.46, "highest_NQR_line_MHz": 1.17}, "Ti3": {"Vzz_1e21_V_per_m2": 1.25, "asymmetry": 0.0, "isotope": "49Ti", "quadrupole_coupling_size_MHz": 7.45, "highest_NQR_line_MHz": 1.6}, "Ti4": {"Vzz_1e21_V_per_m2": 1.15, "asymmetry": 0.0, "isotope": "49Ti", "quadrupole_coupling_size_MHz": 6.87, "highest_NQR_line_MHz": 1.47}, "Al1": {"Vzz_1e21_V_per_m2": -4.12, "asymmetry": 0.0, "Vzz_axis": "along c", "isotope": "27Al", "quadrupole_coupling_size_MHz": 14.6, "highest_NQR_line_MHz": 4.39}, "Al2": {"Vzz_1e21_V_per_m2": -4.22, "asymmetry": 0.0, "Vzz_axis": "along c", "isotope": "27Al", "quadrupole_coupling_size_MHz": 15.0, "highest_NQR_line_MHz": 4.49}, "C": {"Vzz_1e21_V_per_m2": 0.37, "asymmetry": 0.0}, "N1": {"Vzz_1e21_V_per_m2": 0.09, "asymmetry": 0.0, "isotope": "14N", "quadrupole_coupling_size_MHz": 0.046, "highest_NQR_line_MHz": 0.035}, "N2": {"Vzz_1e21_V_per_m2": 0.16, "asymmetry": 0.0, "isotope": "14N", "quadrupole_coupling_size_MHz": 0.077, "highest_NQR_line_MHz": 0.057}}}, "structure": {"cell": {"a": 2.997, "c": 27.257}, "sites": [["Ti", "2d", "1/3", "2/3", 0.0428], ["Ti", "2d", "1/3", "2/3", 0.2089], ["Ti", "2d", "1/3", "2/3", 0.5425], ["Ti", "2d", "1/3", "2/3", 0.7062], ["Al", "2d", "1/3", "2/3", 0.3758], ["Al", "2d", "1/3", "2/3", 0.8734], ["C", "1a", 0, 0, 0], ["N", "1b", 0, 0, 0.5], ["N", "2c", 0, 0, 0.2512]], "relaxed_in": "r²SCAN", "starting_structure": "a calculated one from the Materials Project"}, "ground_state": {"method": "r²SCAN", "program": "dft", "energy_above_hull_meV_per_atom": 3, "magnetic_order": "none"}, "notes_on_the_results": {"notes": ["By Löwdin's projections, Al1's p orbital along the axis of Vzz holds 1.06 electrons, and the two across it 0.70 each on average; Al2's p orbital along the axis of Vzz holds 1.06 electrons, and the two across it 0.69 each on average. These counts move charge from anions to cations, so they compare only between sites with like neighbours, and to about 0.03 electron. In our tests such counts followed large changes of a gradient, but not always those of about 10%.", "At Ti1, Ti2, Ti3, Ti4, C, N1 and N2, a coarser mesh of k-points may change the gradient by up to a quarter, or by 0.04 × 10²¹ V/m² where it is small."]}, "run_times": {"this_property": ["r²SCAN single point with electric field gradients, 2 runs (16 atoms): 10 s (576 k-points) and 15 s (882 k-points) on 16 vCPUs (AMD EPYC).", "r²SCAN single point (16 atoms, 576 k-points): 9 s on 16 vCPUs (AMD EPYC).", "Together these used 9.1 vCPU-minutes."]}}